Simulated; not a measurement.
{"formula": "RbAuI3", "space_group": "C2/m", "property": "relaxed structure and ground state", "method": {"name": "optB88-vdW", "program": "VASP 6.6.1", "in_general": "The crystal is relaxed with density functional theory in VASP, a plane-wave PAW code, using optB88-vdW, a nonlocal van der Waals functional, with spin. DFT starts from a learned potential's guess (PET-MAD or PET-OMat) where that lies near the starting structure, and from the starting structure too where the guess goes far. A few collinear magnetic orders are tried wherever a moment survives, and the relaxation keeps the starting symmetry unless such an order lowers it. All this is at 0 K, for perfectly ordered crystals, without zero-point energy, spin–orbit coupling or a Hubbard U. VASP gives the energies, forces and stresses, and our own optimiser moves the atoms and the cell, with the stress corrected for the finite cutoff.", "caveats": ["Spin–orbit coupling, which is left out, may narrow this gap. In our tests on 207 iodides, pooled over methods from PBE and r²SCAN to hybrids and G₀W₀, it took 0.2 eV off the gap in the median, and up to 0.5."]}, "structure": {"cell": {"a": 13.279, "b": 7.936, "c": 8.723, "beta": 118.13}, "sites": [["Rb", "4i", 0.222, 0, 0.7204], ["Au", "2a", 0, 0, 0], ["Au", "2d", 0, 0.5, 0.5], ["I", "4i", 0.2248, 0, 0.1428], ["I", "8j", 0.0409, 0.2604, 0.3141]], "relaxed_in": "optB88-vdW", "starting_structure": "a measured one from the Crystallography Open Database", "before_relaxation": {"space_group": "C2/m", "cell": {"a": 13.594, "b": 7.932, "c": 8.725, "beta": 119.74}, "sites": [["Rb", "4i", 0.2328, 0, 0.7357], ["Au", "2a", 0, 0, 0], ["Au", "2d", 0, 0.5, 0.5], ["I", "4i", 0.2172, 0, 0.1493], ["I", "8j", 0.0357, 0.2656, 0.3177]]}}, "values": {"volume_Å3_per_atom": 40.53, "density_g_per_cm3": 5.43, "formation_energy_eV_per_atom": -0.697, "band_gap_eV": 0.51, "least_direct_gap_eV": 0.56, "magnetic_order": "none"}, "measured": ["Measured at 295 K: a = 13.594 Å, b = 7.932 Å, c = 8.725 Å and β = 119.74° (Matsushita et al., Acta Crystallographica E, 2005; COD 2206809). The relaxed volume is 0.8% smaller. In the measured cell, the relaxed fractional coordinates put every atom within 0.15 Å of its measured place."], "notes_on_the_results": {"notes": ["Relaxed RbAuI₃: space group C2/m, 10 atoms in the primitive cell, 40.53 Å³ per atom, 5.43 g/cm³", "Neighbours: Rb has 9 I at 3.67 to 4.11 Å. Au1 has 6 I (2 at 2.64 and 4 at 3.27 Å, the nearest two 180° apart). Au2 has 6 I (4 at 2.72 and 2 at 3.51 Å) [AuI₄ square]. I1 has 2 Au at 2.64 and 3.51 Å and 3 Rb (1 at 3.67 and 2 at 4.11 Å). I2 has 2 Au at 2.72 and 3.27 Å (161° apart) and 3 Rb (1 at 3.81, 1 at 3.82 and 1 at 3.94 Å).", "Formation energy: −0.697 eV per atom, from bcc Rb (space group Im-3m), fcc Au (space group Fm-3m) and solid I₂ (space group Cmce).", "Magnetism: no moments survive from a start with parallel spins.", "Band gap (optB88-vdW): 0.51 eV, indirect, from a point near k = (0.75, 0, −0.48) to the zone-boundary point k = (0.5, 0.5, 0). The least direct gap is 0.56 eV, at a point near k = (0, 0.5, 0). Spin–orbit coupling, which is left out, may narrow this gap. In our tests on 207 iodides, pooled over methods from PBE and r²SCAN to hybrids and G₀W₀, it took 0.2 eV off the gap in the median, and up to 0.5. Here k is in the reciprocal axes of the conventional cell."]}, "run_times": {"this_calculation": ["VASP, optB88-vdW single point, 2 runs (10 atoms): 74 s (16 k-points, spin-polarised, light settings) and 2.2 min (4×4×4 k-mesh) on 16 vCPUs (AMD EPYC).", "The learned potential PET-OMat, finite-difference Hessian to precondition DFT's relaxation, 2 runs (10 atoms): 10 to 11 s each on 4 vCPUs (AMD EPYC).", "VASP, optB88-vdW relaxation, 2 runs (10 atoms): 6.5 min (24 k-points, 6 steps) and 7.0 min (60 k-points, 3 steps) on 16 vCPUs.", "VASP, optB88-vdW single point with band energies (10 atoms, 60 k-points, bands at 184 k-points): 9.5 min on 16 vCPUs (AMD EPYC).", "Together these used 7.1 vCPU-hours."]}}